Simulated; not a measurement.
{"series": "Zr(N(CH3)2)2(Cp)* → Zr(N(CH3)2)(Cp)* + N(CH3)2* (Cp is cyclopentadienyl, C5H5), on the clean faces of conductors", "what_changes": "the face", "about": "These values are gathered from the members' own records, and the series may have further members that aren't given here. A pair of members is compared in the methods that have both. The methods disagree on it if two put it in opposite orders, each by more than any stated margin, and it's otherwise too close to tell if one is within that margin. Signs are counted likewise. A percentage is null where the mean size is within the margin. Agreement between methods doesn't show that they're right.", "quantities": [{"quantity": "the reaction's energy, in eV", "methods_and_checks": ["Plane-wave PAW DFT. rev-vdW-DF2 made the structures and vibrations, from starts that learned potentials proposed, and r²SCAN+rVV10, optB88-vdW and RPBE are single points on those structures. optB88-vdW is close kin to rev-vdW-DF2, so their agreement shows little, and RPBE has no dispersion, so it binds large fragments too weakly. A star marks what is adsorbed. Each fragment is alone in its cell on a clean face, where a film that grows is crowded and rough. Energies are electronic, with no zero-point energy unless they say so. Against 9 binding energies of H, O and small molecules on Ru, Rh and Ir, derived from measurements, the mean absolute error was 0.33 eV (29% of the mean size) in rev-vdW-DF2, 0.49 (43%) in r²SCAN+rVV10, 0.33 (29%) in optB88-vdW and 0.29 (25%) in RPBE. In rev-vdW-DF2, all of them were too strong. RPBE's error is mostly that of NH₃ and two alkanes, which it binds too weakly or not at all. In rev-vdW-DF2, 7 differences between them of over 0.2 eV (0.61 on average) were 25% off, and 100% had the right sign. So rev-vdW-DF2 missed our pass mark (0.2 eV and 25%, with differences under 50% off and 85% right in sign). Trends between faces are barely tested. No measured case had a halogen, a precursor or a large ligand, or was on Mo or a compound. In all 26 whole reactions that were checked against tabulated enthalpies (of metal halides, carbonyls and RuO₄), all four methods put the way from the gaseous precursor to the film too far uphill, by a mean 1.6 to 1.9 eV a molecule (47% to 57% of the mean size). Their spread doesn't show this error, and how it's shared among the steps is unknown."], "members": [{"member": "D0₂₃-ZrAl₃(110)", "rev-vdW-DF2": -0.78, "r²SCAN+rVV10": -0.81, "optB88-vdW": -0.74, "RPBE": -1.02}, {"member": "ZrSi₂(021)", "rev-vdW-DF2": -0.84, "r²SCAN+rVV10": -0.92, "optB88-vdW": -0.74, "RPBE": -0.95}], "agreement": {"margin": 0.05, "all methods but RPBE": {"on_each_member's_sign": {"agree": 2, "disagree": 0}, "on_each_pair's_order": {"agree": 0, "disagree": 0, "too_close_to_tell": 1}}, "all methods": {"on_each_member's_sign": {"agree": 2, "disagree": 0}, "on_each_pair's_order": {"agree": 0, "disagree": 1}}, "r²SCAN+rVV10 against rev-vdW-DF2": {"on_each_member's_sign": {"agree": 2, "disagree": 0}, "on_each_pair's_order": {"agree": 1, "disagree": 0}, "mean_difference": -0.055, "mean_absolute_difference_as_percent_of_the_mean_size": 6.8, "mean_absolute_difference_in_changes_between_members_as_percent_of_their_mean_size": 83.3}, "optB88-vdW against rev-vdW-DF2": {"on_each_member's_sign": {"agree": 2, "disagree": 0}, "on_each_pair's_order": {"agree": 0, "disagree": 0, "too_close_to_tell": 1}, "mean_difference": 0.07, "mean_absolute_difference_as_percent_of_the_mean_size": 8.6, "mean_absolute_difference_in_changes_between_members_as_percent_of_their_mean_size": 100.0}, "RPBE against rev-vdW-DF2": {"on_each_member's_sign": {"agree": 2, "disagree": 0}, "on_each_pair's_order": {"agree": 0, "disagree": 1}, "mean_difference": -0.175, "mean_absolute_difference_as_percent_of_the_mean_size": 21.6, "mean_absolute_difference_in_changes_between_members_as_percent_of_their_mean_size": 216.7}}}, {"quantity": "the barrier, as the rise from the reactants to the highest of them, the top and the products, in eV", "methods_and_checks": ["Plane-wave PAW DFT. rev-vdW-DF2 made the structures and vibrations, from starts that learned potentials proposed, and r²SCAN+rVV10, optB88-vdW and RPBE are single points on those structures. optB88-vdW is close kin to rev-vdW-DF2, so their agreement shows little, and RPBE has no dispersion, so it binds large fragments too weakly. A star marks what is adsorbed. Each fragment is alone in its cell on a clean face, where a film that grows is crowded and rough. Energies are electronic, with no zero-point energy unless they say so. Against 15 barriers of small molecules on Ru, Rh, Ir and NiAl, derived from measurements (three are those of functionals that match molecular beams, one of them RPBE), the mean absolute error was 0.41 eV (46% of the mean size) in rev-vdW-DF2, 0.50 (55%) in r²SCAN+rVV10, 0.35 (39%) in optB88-vdW and 0.16 (18%) in RPBE. On average rev-vdW-DF2 put the 7 from the gas 0.56 eV (77%) too low, the 5 splittings on the surface 0.29 eV (31%) too low and the 3 recombinations 0.28 eV (22%) too high. In rev-vdW-DF2, 29 differences between them of over 0.2 eV (0.87 on average) were 58% off, and 86% had the right sign. So rev-vdW-DF2 missed our pass mark (0.2 eV and 25%, with differences under 50% off and 85% right in sign). RPBE met it. Trends between faces are barely tested. No measured case had a halogen, a precursor or a large ligand, or was on Mo or a silicide. In all 26 whole reactions that were checked against tabulated enthalpies (of metal halides, carbonyls and RuO₄), all four methods put the way from the gaseous precursor to the film too far uphill, by a mean 1.6 to 1.9 eV a molecule (47% to 57% of the mean size). Their spread doesn't show this error, and how it's shared among the steps is unknown."], "members": [{"member": "D0₂₃-ZrAl₃(110)", "rev-vdW-DF2": 0.81, "r²SCAN+rVV10": 0.94, "optB88-vdW": 0.8, "RPBE": 0.66}, {"member": "ZrSi₂(021)", "rev-vdW-DF2": 0.3, "r²SCAN+rVV10": 0.22, "optB88-vdW": 0.32, "RPBE": 0.0}], "agreement": {"margin": 0.05, "all methods but RPBE": {"on_each_member's_sign": {"agree": 2, "disagree": 0}, "on_each_pair's_order": {"agree": 1, "disagree": 0}}, "all methods": {"on_each_member's_sign": {"agree": 1, "disagree": 0, "too_close_to_tell": 1}, "on_each_pair's_order": {"agree": 1, "disagree": 0}}, "r²SCAN+rVV10 against rev-vdW-DF2": {"on_each_member's_sign": {"agree": 2, "disagree": 0}, "on_each_pair's_order": {"agree": 1, "disagree": 0}, "mean_difference": 0.025, "mean_absolute_difference_as_percent_of_the_mean_size": 18.9, "mean_absolute_difference_in_changes_between_members_as_percent_of_their_mean_size": 41.2}, "optB88-vdW against rev-vdW-DF2": {"on_each_member's_sign": {"agree": 2, "disagree": 0}, "on_each_pair's_order": {"agree": 1, "disagree": 0}, "mean_difference": 0.005, "mean_absolute_difference_as_percent_of_the_mean_size": 2.7, "mean_absolute_difference_in_changes_between_members_as_percent_of_their_mean_size": 5.9}, "RPBE against rev-vdW-DF2": {"on_each_member's_sign": {"agree": 1, "disagree": 0, "too_close_to_tell": 1}, "on_each_pair's_order": {"agree": 1, "disagree": 0}, "mean_difference": -0.225, "mean_absolute_difference_as_percent_of_the_mean_size": 40.5, "mean_absolute_difference_in_changes_between_members_as_percent_of_their_mean_size": 29.4}}}]}